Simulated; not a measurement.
{"formula": "CaY3Ir", "space_group": "P2_1/m", "property": "Bader charges", "method": {"name": "r²SCAN, with Bader's analysis of the density", "program": "our DFT code", "known_error": "In our tests on over 100 crystals, our DFT code's and VASP's mean charges of an element differed by 0.01 e in the median, and by about 0.3 e at most, in perchlorates, where our DFT code's match a calculation with all the electrons."}, "notes": ["Sites are numbered by element in the order of the structure's list, and are given only where an element's atoms differ by 0.05 e or more.", "A Bader charge is not an oxidation state: in a salt it's usually smaller, and in an alloy it also counts how the atoms share the space.", "Our own script averages the atoms' charges, and gives any maximum of the density on a bond between two like atoms of a non-metal or metalloid to those atoms.", "Electrons between the atoms, as in an electride, count as an atom's unless the density has a maximum there.", "The values leave out spin–orbit coupling."], "caution": "The crystal's structure or ground state is in some doubt; see the notes after the results.", "structure": {"cell": {"a": 9.066, "b": 3.763, "c": 9.27, "beta": 105.1}, "sites": [["Ca", "2e", 0.0243, 0.25, 0.1852], ["Y", "2e", 0.2, 0.25, 0.5844], ["Y", "2e", 0.3396, 0.25, 0.976], ["Y", "2e", 0.5957, 0.25, 0.6664], ["Ir", "2e", 0.5956, 0.25, 0.2357]], "relaxed_in": "r²SCAN", "starting_structure": "a calculated one from the Alexandria database"}, "values": {"mean_charges_e": {"Ca": 1.05, "Y": 0.69, "Ir": -3.1}, "charges_of_unlike_sites_e": {"Y1": 0.31, "Y2": 0.8, "Y3": 0.95}, "mean_basin_volumes_Å3": {"Ca": 20.8, "Y": 30.3, "Ir": 40.8}}, "ground_state": {"method": "r²SCAN", "program": "our DFT code", "energy_above_hull_meV_per_atom": 48, "magnetic_order": "ferromagnetic", "kind_of_order_is_decided_in_this_method": false}, "notes_on_the_results": {"notes": ["The remaining notes are on the crystal's structure and ground state.", "The crystal's relaxation began in space group P-1 with 10 atoms in the primitive cell, and ended within 0.03 Å of the higher symmetry of space group P2_1/m.", "DFT often gives a metal weak moments that the real one lacks, so this one's may not be real."]}, "run_times": {"this_property": ["Our DFT code, r²SCAN single point with Bader charges, 2 runs (10 atoms, 330 k-points, spin-polarised): 46 s to 2.9 min each on 16 vCPUs."]}}